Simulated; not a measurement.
{"formula": "Ca4Ti3O10", "space_group": "Pbca", "property": "Seebeck coefficient against doping and temperature", "of": {"carriers": "holes"}, "method": {"name": "Boltzmann equation at a constant relaxation time, on HSE06's bands without spin–orbit coupling, as our own script fitted them to its levels and r²SCAN's", "program": "The DFT code and BoltzTraP2 26.3.1", "known_error": "In our only tests with gaps over 1 eV in r²SCAN, on three oxides and TiCoSb, whose gaps reach 2.2 eV, it fell short of all 14 measured coefficients, typically by a third. Those tests were with spin–orbit coupling. Our checks add no k-points between the lines that a note describes, so a value can occasionally be off by several times what they show, above all where many bands cross near an edge, as in a supercell."}, "notes": ["Each mass is that of one parabolic band with as many holes and the same conductivity or Seebeck coefficient.", "The values without an axis are for grains of all orientations side by side.", "While one sign of carrier conducts, the coefficient depends on how the relaxation time changes with energy, and not on its length. The second set of values has scattering in proportion to the density of states, which in doped crystals missed measurements by more, nearly always falling short, and sometimes had the wrong sign.", "Doping only moves the Fermi level in the static crystal's bands, which is crude at 10²¹ per cm³. Phonon drag and polarons are left out, and whether the crystal can be so doped or so heated isn't calculated.", "The remaining notes are on the crystal's structure and ground state.", "The gap in r²SCAN is typically 20 to 30% too narrow, by our tests."], "caution": "Some of these results are doubtful; see the notes after them.", "values": {"net_doping_per_cm3": [1e+18, 1e+19, 1e+20, 1e+21], "seebeck_coefficient_microvolt_per_K": {"300 K": [788, 590, 391, 193], "600 K": [841, 642, 444, 245], "900 K": [873, 674, 476, 277]}, "seebeck_coefficient_with_scattering_by_density_of_states_microvolt_per_K": {"300 K": [773, 575, 376, 179], "600 K": [823, 625, 426, 227], "900 K": [854, 655, 457, 258]}, "seebeck_coefficient_by_axis_microvolt_per_K": {"a": {"300 K": [783, 584, 386, 186], "600 K": [830, 632, 434, 234], "900 K": [861, 662, 464, 265]}, "b": {"300 K": [795, 596, 398, 198], "600 K": [849, 650, 452, 253], "900 K": [882, 683, 485, 286]}, "c": {"300 K": [null, null, null, null], "600 K": [null, null, null, null], "900 K": [null, null, null, null]}}, "conductivity_over_relaxation_time_1e18_per_ohm_m_s": {"300 K": [0.0047, 0.047, 0.47, 4.6], "600 K": [0.0039, 0.039, 0.39, 3.8], "900 K": [0.0032, 0.032, 0.32, 3.1]}, "conductivity_over_relaxation_time_by_axis_1e18_per_ohm_m_s": {"a": {"300 K": [0.0077, 0.077, 0.77, 7.5], "600 K": [0.0061, 0.061, 0.61, 5.8], "900 K": [0.0048, 0.048, 0.48, 4.6]}, "b": {"300 K": [0.0056, 0.056, 0.56, 5.6], "600 K": [0.005, 0.05, 0.5, 4.9], "900 K": [0.0043, 0.043, 0.43, 4.2]}, "c": {"300 K": [null, null, null, null], "600 K": [null, null, null, null], "900 K": [null, null, null, null]}}, "fermi_level_below_the_valence_band_top_eV": {"300 K": [-0.18, -0.12, -0.06, 0.01], "600 K": [-0.41, -0.29, -0.17, -0.04], "900 K": [-0.65, -0.47, -0.29, -0.11]}, "conductivity_mass_in_electron_masses": {"300 K": [6.0, 6.0, 6.1, 6.1], "600 K": [7.2, 7.2, 7.2, 7.4], "900 K": [8.7, 8.7, 8.7, 9.0]}, "seebeck_mass_in_electron_masses": {"300 K": [9.8, 9.8, 9.7, 9.0], "600 K": [7.4, 7.4, 7.3, 7.0], "900 K": [6.3, 6.3, 6.3, 6.1]}, "highest_power_factor_over_relaxation_time_1e10_W_per_m_K2_s": {"300 K": 17, "600 K": 23, "900 K": 24}, "doping_at_that_power_factor_per_cm3": {"300 K": 1e+21, "600 K": 1e+21, "900 K": 1e+21}, "seebeck_coefficient_at_that_power_factor_microvolt_per_K": {"300 K": 193, "600 K": 245, "900 K": 277}, "gap_of_these_bands_eV": 4.02}, "structure": {"cell": {"a": 5.392, "b": 5.453, "c": 27.007}, "sites": [["Ca", "8c", 0.0056, 0.0391, 0.4304], ["Ca", "8c", 0.0073, 0.5408, 0.7949], ["Ti", "4a", 0, 0, 0], ["Ti", "8c", 0.0005, 0.0082, 0.8578], ["O", "8c", 0.0644, 0.5193, 0.2877], ["O", "8c", 0.0736, 0.5175, 0.5704], ["O", "8c", 0.2104, 0.7125, 0.1512], ["O", "8c", 0.2107, 0.7081, 0.8692], ["O", "8c", 0.2093, 0.7095, 0.9891]], "relaxed_in": "r²SCAN", "starting_structure": "a calculated one from the Materials Project"}, "ground_state": {"method": "r²SCAN", "program": "dft", "energy_above_hull_meV_per_atom": 7, "magnetic_order": "none"}, "notes_on_the_results": {"notes": ["The holes are so heavy that they may hop rather than move in bands, which the calculation assumes.", "The bands are r²SCAN's, corrected by a fit to HSE06's own levels at 34 k-points. Near the edges the fit misses a point that is left out of it by about 6 meV, on average.", "The bands have a gap of 4.02 eV, against a gap of 2.87 eV in r²SCAN.", "These bands leave out spin–orbit coupling, which in so large a cell could need more than the 108 GiB of memory that we gave a run. It would change the coefficient wherever it splits or moves a band's edge. In the DFT code's r²SCAN, the bands have a gap of 2.86 eV with it, and a gap of 2.87 eV without.", "The sums count the calculated bands' states within 1.2 eV of the band edges, with BoltzTraP2's limit on the Fermi function's argument (fd._FD_XMAX) set to 60. For the second set, our script finds the mean squared velocity at each energy in bins of 0.005 meV, on up to eight randomly shifted k-meshes.", "BoltzTraP2 interpolated the bands from 540 k-points that symmetry leaves distinct, and misses further points near the edges by about 2 meV. The crystal's lattice planes lie up to 27.0 Å apart, so each k-point near a band edge was put on a line of 16 across the zone, at right angles to those planes. As a check, the sums were repeated with lines of half as many, and with a Fourier series that is smoother from one line to the next, each time with other random shifts. That changes the given tables of Seebeck coefficients and conductivities by 3% or less, with a coefficient's size taken as at least 86 μV/K and at most 500. Any that it changes by over 5%, or doesn't give, is null, as is an axis's coefficient wherever its conductivity is. So is any mass or power factor that rests on one, or itself changes by over 10%, or whose best doping isn't settled.", "The highest power factor is sought among the dopings of 10¹⁷ to 10²¹ per cm³ that give the coefficient the carriers' own sign, and leave the Fermi level within 0.5 eV of the gap. At 300, 600 and 900 K it is still rising at one of those limits."]}, "run_times": {"this_property": ["r²SCAN single point with band energies, 6 runs (68 atoms, 18 k-points): from 14 s (bands at 4 k-points) to 47 s (bands at 41 k-points) on 16 vCPUs (AMD EPYC), summing to 3.0 min.", "Gaussian-process model of a hybrid's correction to the bands, 3 runs: 1 to 2 s each on 4 vCPUs (Intel Xeon), summing to 5 s.", "HSE06 single point with band energies, 5 runs (68 atoms, 9 k-points, bands at 6 k-points, light settings): 36 to 45 s each on 32 vCPUs (AMD EPYC), summing to 3.4 min.", "r²SCAN single point with band energies, 9 runs (68 atoms, 18 k-points): from 91 s (bands at 51 k-points) to 3.9 min (bands at 50 k-points) on 16 vCPUs (Intel Xeon), summing to 20 min.", "BoltzTraP2, band interpolation and Boltzmann transport, 3 runs (68 atoms, 60 bands): from 67 s (300 irreducible k-points) to 4.8 min (540 irreducible k-points) on 4 vCPUs (Intel Xeon), summing to 9.4 min.", "Together these used 8.5 vCPU-hours."]}}